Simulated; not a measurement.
{"title": "AlCl₃(g) → AlCl₂* + Cl*, at two top atoms that face each other across a trough (bare Al and bare N) on AlN(10-10)", "sort": "dissociative adsorption", "process": "epitaxy on AlN from the vapour, or its doping, pretreatment or contamination", "equation": "AlCl₃(g) → AlCl₂* + Cl*", "surface": "AlN(10-10): the unreconstructed m-plane. It is clean. The site is two top atoms that face each other across a trough (Al and N), which are bare. In the equation, * marks a group on the surface.", "molecules": ["aluminium trichloride"], "series": [{"series": "dissociative adsorption, as the reaction changes (crystal: AlN; face: (10-10); cover of the other sites: none; at two top atoms that face each other across a trough (bare Al and bare N))", "what_changes": "the reaction", "here": "AlCl₃(g) → AlCl₂* + Cl*"}, {"series": "dissociative adsorption, as the crystal changes (reaction: AlCl₃(g) → AlCl₂* + Cl*; face: (10-10); cover of the other sites: none; site: two top atoms that face each other across a trough)", "what_changes": "the crystal", "here": "AlN, at two top atoms that face each other across a trough (bare Al and bare N)"}, {"series": "dissociative adsorption, as the site changes (reaction: AlCl₃(g) → AlCl₂* + Cl*; crystal: AlN; face: (10-10); cover of the other sites: none)", "what_changes": "the site", "here": "at two top atoms that face each other across a trough (bare Al and bare N)"}], "method": {"slab": "The slab has 6 atomic layers, and was built at the bulk's r²SCAN+rVV10 lattice constants. Its lowest two layers are held, as is the underside's ending of H. The top's reconstruction and cover were chosen, and weren't tested against others. For this record DFT relaxed all but the 48 held atoms of the slab's 112 (Al₄₈N₄₈H₁₆), in a periodic cell of 12.42 by 9.95 Å at 90° (1.23 nm²) that is 25 Å high. Any DFT that went into making the slab beforehand, as for its lattice constants, was done in our DFT code, another plane-wave PAW code.", "dft": "Plane-wave PAW DFT in VASP 6.6.1, with a cutoff of 500 eV, a 2×2 mesh of k-points shifted from Γ by 0.5 and 0.5 of a step, Gaussian smearing of 0.02 eV and a dipole correction. Each gas is one molecule in a box, at the same cutoff. The PAW datasets are VASP's Al, Cl_h, H_GW and N_GW_new, whose projectors are applied in real space on slabs. Structures were converged on r²SCAN+rVV10's own forces, to 0.03 eV/Å unless a doubt says otherwise, by our optimiser, in which a learned potential only chooses the next point. Each energy is then a single point from a fresh start, with its total moment held at a whole number. Where a closed shell on a slab had orbitals that polarise easily, or a narrow gap, a start with opposed moments was tried too, and a triplet if that won, if the gap was narrow or, in r²SCAN+rVV10, if one atom had filled and empty levels close together. A molecule with a small gap was tried at other total moments. Other methods began from r²SCAN+rVV10's moments, and on a slab kept an open shell's total. The lowest state is given, and that search can miss a lower one. The values in HSE06-D3(BJ), rev-vdW-DF2 and RPBE are such single points on r²SCAN+rVV10's structures, and not those methods' own minima or saddles. RPBE has no dispersion term, so can put a state that dispersion binds, as it does a large adsorbed molecule, far too high. Short launches in RPBE start each run, seed its spins, and print the charges of r²SCAN+rVV10's orbitals, which they then hold still. Their energies and forces, of which VASP can warn, aren't used.", "search": "Paths were searched with the potential PET-MAD (PET-MAD-S 1.6, learned from r²SCAN without spin), with D3(BJ) added. From 2 choices of reacting atoms it relaxed 131 poses with the bonds half made, tried to climb from 18 of them to saddles, and drove the bonds from 10 other starts, and found 12 paths, repeats included. The choices were of these sorts: AlCl₂ goes to the Al atom and Cl to the N atom; AlCl₂ goes to the N atom and Cl to the Al atom. 4 of the lowest paths were then tried in DFT. The record gives one that runs downhill from the gas if there is one, and otherwise the lowest, preferring those without side reactions. Each saddle has a negative curvature in DFT, and was followed down on both sides. A lower path, or another reaction altogether, may exist. Any barrier between the gas and the path's start wasn't searched for in DFT.", "zero_point_terms": "They are harmonic, from the vibrations of 12 atoms at and around the reacting bonds, with all the others held. Each is for r²SCAN+rVV10's own states, and needn't suit a method whose value is between others. DFT's are from central differences of 0.03 Å, which soften the turning of an X–H, so that a free H₂'s or HF's reads up to about 200i cm⁻¹. "}, "known_errors": ["This sort of step missed our check against measurements. Against 3 measured activation energies of hydrides' and HCl's sticking on Si(001) and Ge(001), with zero-point terms added and the lowest of our mechanisms for each, r²SCAN+rVV10 was off by 0.33 eV on average (98% of their mean size), and too low in each. On the same structures the error was 0.26 eV (77%) in HSE06-D3(BJ), 0.21 eV (62%) in rev-vdW-DF2, 0.19 eV (57%) in RPBE. An apparent activation energy of sticking is only a rough measure of the saddle's energy from the gas. These checks, and any counts of repeated searches, are from calculations in our DFT code, another code. On our DFT code's structures for 81 cases, VASP's barriers and energies differed from that code's by a mean 0.016 eV in r²SCAN+rVV10 (1.4% of their mean size), by 0.009 eV or less in HSE06-D3(BJ) and RPBE (under 1%), and by 0.031 eV in rev-vdW-DF2 (3%). In the 38 quickest of 64 cases that were repeated whole, r²SCAN+rVV10's values differed by a median 0.013 eV (1%). But three of those searches ended with another path or site, and had values up to fourfold, or 1.5 eV, apart.", "In 94 random steps of this kind, a second search with two to four times the tries found a path more than 0.1 eV lower, or one with no barrier, in 6, where barriers averaged 1.0 eV. Six slower ones hadn't ended, and neither search can find a mechanism that wasn't among its routes.", "In our DFT code, a finer k-mesh moved barriers and reaction energies by under 0.01 eV on average (under 1%), and by 0.17 eV at most.", "Energies are electronic ones, extrapolated to no smearing, with no zero-point, thermal or entropy terms and no spin–orbit coupling. They hold for this slab and coverage, and the slab's size wasn't varied for this case."], "reacting_bonds": {"site_and_mechanism": "AlCl₂ goes to the N atom and Cl to the Al atom", "bonds_to_form": ["Al113–N14", "Cl114–Al2"], "bonds_to_break": ["Al113–Cl114"]}, "outcome": "One saddle was found on the path.", "values": [{"quantity": "barrier", "definition": "The energy of the saddle less that of the path's start.", "eV": {"r²SCAN+rVV10": 0.2, "HSE06-D3(BJ)": 0.22, "rev-vdW-DF2": 0.19, "RPBE": 0.13}, "agreement": "The slab's 3 methods with dispersion span 0.03 eV, or 15% of r²SCAN+rVV10's value.", "zero_point_term_to_add_eV": {"r²SCAN+rVV10": -0.01}}, {"quantity": "saddle's energy from the gas", "definition": "The energy of the saddle less that of the reactants apart. It's negative where the saddle lies below the gas's level.", "eV": {"r²SCAN+rVV10": -4.11, "HSE06-D3(BJ)": -4.4, "rev-vdW-DF2": -3.9, "RPBE": -2.7}, "agreement": "The slab's 3 methods with dispersion agree on the sign, and span 0.50 eV, or 12% of r²SCAN+rVV10's value. RPBE, without dispersion, has the same sign as r²SCAN+rVV10.", "zero_point_term_to_add_eV": {"r²SCAN+rVV10": 0.01}}, {"quantity": "reverse barrier", "definition": "The energy of the saddle less that of the path's end.", "eV": {"r²SCAN+rVV10": 0.02, "HSE06-D3(BJ)": 0.02, "rev-vdW-DF2": 0.02, "RPBE": 0.05}, "agreement": "The slab's 3 methods with dispersion span 0.00 eV.", "zero_point_term_to_add_eV": {"r²SCAN+rVV10": 0.0}}, {"quantity": "adsorption energy", "definition": "The energy of the path's start less that of the reactants apart. It's negative where the gas binds, before it reacts. Only places near the reacting sites were searched.", "eV": {"r²SCAN+rVV10": -4.31, "HSE06-D3(BJ)": -4.62, "rev-vdW-DF2": -4.09, "RPBE": -2.83}, "agreement": "The slab's 3 methods with dispersion agree on the sign, and span 0.53 eV, or 12% of r²SCAN+rVV10's value. RPBE, without dispersion, has the same sign as r²SCAN+rVV10.", "zero_point_term_to_add_eV": {"r²SCAN+rVV10": 0.02}}, {"quantity": "reaction energy", "definition": "The energy of the path's end less that of the reactants apart. It's negative where the step releases energy. The product is the minimum in which this path ends, and may not be the lowest.", "eV": {"r²SCAN+rVV10": -4.13, "HSE06-D3(BJ)": -4.42, "rev-vdW-DF2": -3.92, "RPBE": -2.75}, "agreement": "The slab's 3 methods with dispersion agree on the sign, and span 0.50 eV, or 12% of r²SCAN+rVV10's value. RPBE, without dispersion, has the same sign as r²SCAN+rVV10.", "zero_point_term_to_add_eV": {"r²SCAN+rVV10": 0.01}}], "rate_constants": {"about": "log₁₀ of rates in s⁻¹ over one saddle at one site, by harmonic transition-state theory. Each takes its method's energies, and r²SCAN+rVV10's quantum vibrations of the atoms that the zero-point terms cover, with those under 50 cm⁻¹ raised to that. The spread is that of the methods with dispersion. It isn't the whole error, since tunnelling, other paths, anharmonic motion and the other atoms' entropy are left out. None is given where a barrier is too low for the theory, or from a molecule that the method binds by under 3kT. They haven't been checked against measurements, and aren't rates of growth or etching.", "tables": [{"of": "From the path's start over the saddle. The molecule can desorb instead, so this doesn't rank gases by how readily they react.", "rates": [{"celsius": 1100, "log10_per_second": {"r²SCAN+rVV10": 12.0, "HSE06-D3(BJ)": 11.9, "rev-vdW-DF2": 12.1, "RPBE": 12.3}, "spread_in_decades": 0.2}, {"celsius": 1350, "log10_per_second": {"r²SCAN+rVV10": 12.1, "HSE06-D3(BJ)": 12.1, "rev-vdW-DF2": 12.2, "RPBE": 12.3}, "spread_in_decades": 0.1}, {"celsius": 1600, "log10_per_second": {"r²SCAN+rVV10": 12.2, "HSE06-D3(BJ)": 12.2, "rev-vdW-DF2": 12.2, "RPBE": 12.4}, "spread_in_decades": 0.0}]}]}, "notes": ["HSE06-D3(BJ)'s exact exchange is on VASP's coarser grid (PRECFOCK = Fast). "], "states": {"about": "All of these are r²SCAN+rVV10's, unless a key names another method. An atom's number is its place in the cell, and a bonded neighbour is any atom within about 1.3 times the sum of the covalent radii, which at a saddle can be a mere contact. Energies count from the surface before the step, with any arriving gas far away. An imaginary wavenumber is from DFT's curvature along a direction that the optimiser's model gave, so its size is roughly a lower limit. A slab's gap and edges are those of the whole thin slab at its k-points, surface states and underside included, so they aren't the material's own. Those points omit Γ, so they can overstate even the slab's gap, and serve only to compare states. Where a molecule has no bound empty level, its LUMO is a state of its box. The dipole is the whole cell's, and is positive where its positive end is on top. Bader's charges are from VASP's smooth valence density, in basins that critic2 found, and in tests lay up to 0.23 e from those of our DFT code (about 6% of Si's, and 10% of H's). ", "in_order": [{"state": "the surface before the step", "is": "a minimum", "bonded_neighbours_Å": {"Al2": "N6 1.76, N22 1.84, N23 1.84", "N14": "Al10 1.76, Al18 1.83, Al19 1.83"}, "bader_charges_e": {"Al2": 2.33, "N14": -2.32}, "gap_eV": {"r²SCAN+rVV10": 3.42, "HSE06-D3(BJ)": 4.17}, "band_edges_from_the_vacuum_eV": {"r²SCAN+rVV10": {"highest_filled": -5.84, "lowest_empty": -2.42}, "HSE06-D3(BJ)": {"highest_filled": -6.33, "lowest_empty": -2.16}}, "dipole_e_Å": 0.96}, {"state": "the arriving gas", "is": "a molecule of AlCl₃", "lengths_Å": {"Al113–Cl114": 2.06}, "bonded_neighbours_Å": {"Al113": "Cl115 2.06, Cl114 2.06, Cl116 2.06", "Cl114": "Al113 2.06"}, "bader_charges_e": {"Al113": 2.36, "Cl114": -0.79}, "homo_lumo_gap_eV": {"r²SCAN+rVV10": 6.51, "HSE06-D3(BJ)": 7.16}}, {"state": "the path's start", "is": "a minimum", "energy_eV": -4.31, "lengths_Å": {"Al113–N14": 1.99, "Cl114–Al2": 2.34, "Al113–Cl114": 2.4}, "bonded_neighbours_Å": {"Al2": "N6 1.79, N23 1.89, N22 1.90, Cl114 2.34", "N14": "Al10 1.83, Al18 1.88, Al19 1.93, Al113 1.99", "Al113": "N14 1.99, N13 1.99, Cl116 2.21, Cl114 2.40, Cl115 2.41", "Cl114": "Al2 2.34, Al113 2.40"}, "bader_charges_e": {"Al2": 2.39, "N14": -2.38, "Al113": 2.41, "Cl114": -0.84, "sum over the atoms from the gas": -0.1}, "gap_eV": {"r²SCAN+rVV10": 3.15, "HSE06-D3(BJ)": 3.91}, "dipole_e_Å": 0.71, "other_bonds_since_the_reactants": "Al1–Cl115 and N13–Al113 formed"}, {"state": "the saddle", "is": "a saddle", "energy_eV": -4.11, "lengths_Å": {"Al113–N14": 1.93, "Cl114–Al2": 2.27, "Al113–Cl114": 3.84}, "angles_deg": {"Cl114–Al113–N14": 66, "Al113–Cl114–Al2": 72}, "bonded_neighbours_Å": {"Al2": "N6 1.80, N23 1.89, N22 1.95, Cl114 2.27", "N14": "Al10 1.86, Al18 1.93, Al113 1.93, Al19 2.03", "Al113": "N13 1.87, N14 1.93, Cl115 2.19, Cl116 2.22", "Cl114": "Al2 2.27, Al3 2.83"}, "bader_charges_e": {"Al2": 2.39, "N14": -2.38, "Al113": 2.39, "Cl114": -0.84, "sum over the atoms from the gas": -0.12}, "gap_eV": {"r²SCAN+rVV10": 3.04, "HSE06-D3(BJ)": 3.79}, "dipole_e_Å": 0.79, "other_bonds_since_the_reactants": "Al1–Cl115, Al3–Cl114, Al9–Cl116 and N13–Al113 formed"}, {"state": "the path's end", "is": "a minimum", "energy_eV": -4.13, "lengths_Å": {"Al113–N14": 1.93, "Cl114–Al2": 2.41, "Al113–Cl114": 4.16}, "bonded_neighbours_Å": {"Al2": "N6 1.79, N23 1.87, N22 1.95, Cl114 2.41", "N14": "Al10 1.86, Al113 1.93, Al18 1.93, Al19 2.03", "Al113": "N13 1.87, N14 1.93, Cl115 2.16, Cl116 2.22", "Cl114": "Al2 2.41, Al3 2.45"}, "bader_charges_e": {"Al2": 2.38, "N14": -2.38, "Al113": 2.39, "Cl114": -0.85, "sum over the atoms from the gas": -0.12}, "gap_eV": {"r²SCAN+rVV10": 3.04, "HSE06-D3(BJ)": 3.79}, "dipole_e_Å": 0.8, "other_bonds_since_the_reactants": "Al3–Cl114, Al9–Cl116 and N13–Al113 formed"}]}, "structures": {"about": "Positions in Å of the reacting groups and the atoms that hold them, with the vacuum along +z. The slab is periodic in its plane, so two bonded atoms may be printed a cell apart. The minima and saddles are r²SCAN+rVV10's.", "the path's start": "Al1 1.56 2.56 13.74; Al2 4.65 2.56 13.74; Al3 7.75 2.59 13.53; N6 4.65 4.35 13.72; Al9 1.61 -2.44 13.57; Al10 4.60 -2.44 13.57; N13 1.71 -0.62 13.73; N14 4.50 -0.62 13.72; Al18 3.10 0.00 12.63; Al19 6.18 -0.03 12.99; N22 3.10 1.86 12.88; N23 6.18 1.85 12.90; Al113 3.11 -0.16 15.06; Cl114 4.66 1.51 15.82; Cl115 1.55 1.51 15.82; Cl116 3.11 -2.09 16.14", "the saddle": "Al1 1.62 2.57 13.68; Al2 4.75 2.61 13.77; Al3 7.67 2.56 13.66; N6 4.65 4.40 13.68; Al9 1.59 -2.50 13.62; Al10 4.61 -2.49 13.53; N13 1.66 -0.65 13.69; N14 4.46 -0.67 13.87; Al18 3.11 0.02 12.67; Al19 6.18 -0.02 13.02; N22 3.17 1.87 12.89; N23 6.19 1.85 12.81; Al113 2.94 -0.46 15.04; Cl114 5.78 2.03 15.70; Cl115 2.31 1.41 15.99; Cl116 2.56 -2.44 15.98", "the path's end": "Al1 1.61 2.59 13.64; Al2 4.76 2.60 13.73; Al3 7.64 2.56 13.74; N6 4.65 4.39 13.68; Al9 1.60 -2.50 13.62; Al10 4.62 -2.48 13.52; N13 1.67 -0.64 13.72; N14 4.47 -0.67 13.86; Al18 3.11 0.02 12.68; Al19 6.19 -0.02 13.00; N22 3.17 1.87 12.89; N23 6.18 1.84 12.79; Al113 2.97 -0.49 15.06; Cl114 6.16 2.11 15.63; Cl115 2.56 1.35 16.10; Cl116 2.60 -2.49 15.96"}, "run_times": ["relaxations with the learned potential PET-MAD and D3(BJ) (112 atoms): 27 s on 8 vCPUs (Intel Xeon).", "search for the step's paths with the learned potential PET-MAD and D3(BJ) (116 atoms): 3,060 s on 16 vCPUs (AMD EPYC).", "r²SCAN+rVV10 relaxation in VASP, with the learned potential PET-MAD choosing the steps, 4 runs (112 to 116 atoms): 445 to 1,033 s each on 32 vCPUs (AMD EPYC).", "r²SCAN+rVV10 single point in VASP, after a rough start in RPBE, 7 runs (112 to 116 atoms): 276 to 602 s each on 32 vCPUs (AMD EPYC, Intel Xeon).", "r²SCAN+rVV10 relaxation of a molecule in VASP, with the learned potential PET-MAD choosing the steps (4 atoms): 204 s on 8 vCPUs (AMD EPYC).", "r²SCAN+rVV10 single point of a molecule in VASP, after a rough start in RPBE (4 atoms): 111 s on 8 vCPUs (AMD EPYC).", "r²SCAN+rVV10 search for saddles and their ends in VASP, with the learned potential PET-MAD choosing the steps (116 atoms): 6,805 s on 32 vCPUs (AMD EPYC).", "rev-vdW-DF2 single point of a molecule in VASP, after a rough start in RPBE (4 atoms): 43 s on 8 vCPUs (AMD EPYC).", "RPBE single point of a molecule in VASP, after a rough start in RPBE (4 atoms): 27 s on 8 vCPUs (Intel Xeon).", "HSE06-D3(BJ) single point of a molecule in VASP, after a rough start in RPBE (4 atoms): 38 s on 8 vCPUs (AMD EPYC).", "rev-vdW-DF2 single point in VASP, after a rough start in RPBE, 4 runs (112 to 116 atoms): 239 to 365 s each on 16 vCPUs (AMD EPYC, Intel Xeon).", "RPBE single point in VASP, after a rough start in RPBE, 4 runs (112 to 116 atoms): 255 to 336 s each on 16 vCPUs (AMD EPYC, Intel Xeon).", "HSE06-D3(BJ) single point in VASP, after a rough start in RPBE, 4 runs (112 to 116 atoms): 1,467 to 3,659 s each on 32 vCPUs (AMD EPYC).", "r²SCAN+rVV10 force constants by finite differences in VASP, 4 runs (112 to 116 atoms): 4,051 to 11,962 s each on 32 vCPUs (AMD EPYC, Intel Xeon).", "r²SCAN+rVV10 force constants by finite differences in VASP (4 atoms): 644 s on 8 vCPUs (AMD EPYC)."]}